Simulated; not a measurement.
{"formula": "TlCuPO4", "space_group": "C2/c", "property": "shifts of the vibrations at Γ with pressure", "method": {"name": "harmonic modes at Γ, from force constants by displacements in r²SCAN, in cells with 2% less and more volume, with the shape and atoms relaxed, in the same magnetic order", "program": "The DFT code, with our own scripts for the modes and their slopes", "known_error": "We haven't tested a magnet's slopes against measurement, but in 14 insulators without moments, half of 62 measured slopes, all under 10 cm⁻¹ per GPa, were met within 0.4."}, "notes": ["A Grüneisen parameter is −d ln ν/d ln V, and a slope is that times the frequency over the bulk modulus, both at zero pressure and 0 K.", "Under 50 cm⁻¹ neither a Grüneisen parameter nor a slope counts as a value, since a small error in the forces can change them much.", "In our tests, two codes' Grüneisen parameters differed by up to 0.15 for lines above 170 cm⁻¹, and mostly by up to 0.4 for those from 90 to 150, and none under 90 was compared. For a line near 90 cm⁻¹ that pressure softens fast, they were −5.9 and −4.4.", "Polar modes are taken at their transverse frequencies.", "The cell's angles change too, so the axes' changes needn't add up to the volume's.", "The vibrations are calculated without spin–orbit coupling, which can shift them with such heavy atoms.", "The remaining notes are on the crystal's structure and ground state.", "r²SCAN can choose the wrong magnetic order, or give one to a crystal that really has none."], "caution": "Some of these results are doubtful; see the notes after them.", "structure": {"cell": {"a": 6.737, "b": 6.938, "c": 17.953, "beta": 93.55}, "sites": [["Tl", "8f", 0.0076, 0.2056, 0.4378], ["Cu", "8f", 0.2484, 0.0755, 0.7494], ["P", "8f", 0.0299, 0.3259, 0.8538], ["O", "8f", 0.0937, 0.1409, 0.6602], ["O", "8f", 0.0944, 0.4888, 0.1616], ["O", "8f", 0.1252, 0.3314, 0.9322], ["O", "8f", 0.1965, 0.3252, 0.7948]], "relaxed_in": "r²SCAN", "starting_structure": "a calculated one from the Materials Project"}, "values": {"highest_mode_slope_cm-1_per_GPa": 5.9, "highest_mode_gruneisen_parameter": 0.12, "least_gruneisen_parameter_of_modes_from_50_cm-1": -0.26, "modes": [{"frequency_cm-1": 25, "symmetry": "Ag", "allowed_in": "Raman", "gruneisen_parameter": null, "slope_cm-1_per_GPa": null, "kinetic_energy_and_motion": "Tl 31%, Cu 28%, O 27%"}, {"frequency_cm-1": 28, "symmetry": "Bg", "allowed_in": "Raman", "gruneisen_parameter": null, "slope_cm-1_per_GPa": null, "kinetic_energy_and_motion": "Tl 57%, Cu 18%, O 17%"}, {"frequency_cm-1": 33, "symmetry": "Bu", "allowed_in": "infrared", "gruneisen_parameter": null, "slope_cm-1_per_GPa": null, "kinetic_energy_and_motion": "Tl 98%"}, {"frequency_cm-1": 38, "symmetry": "Au", "allowed_in": "infrared", "gruneisen_parameter": null, "slope_cm-1_per_GPa": null, "kinetic_energy_and_motion": "Tl 93%"}, {"frequency_cm-1": 41, "symmetry": "Ag", "allowed_in": "Raman", "gruneisen_parameter": null, "slope_cm-1_per_GPa": null, "kinetic_energy_and_motion": "Tl 92%"}, {"frequency_cm-1": 42, "symmetry": "Bg", "allowed_in": "Raman", "gruneisen_parameter": null, "slope_cm-1_per_GPa": null, "kinetic_energy_and_motion": "Tl 86%"}, {"frequency_cm-1": 48, "symmetry": "Bg", "allowed_in": "Raman", "gruneisen_parameter": null, "slope_cm-1_per_GPa": null, "kinetic_energy_and_motion": "Tl 56%, Cu 21%, O 16%"}, {"frequency_cm-1": 54, "symmetry": "Au", "allowed_in": "infrared", "gruneisen_parameter": 1.1, "slope_cm-1_per_GPa": 2.5, "kinetic_energy_and_motion": "Tl 47%, Cu 23%, O 20%"}, {"frequency_cm-1": 58, "symmetry": "Ag", "allowed_in": "Raman", "gruneisen_parameter": 1.4, "slope_cm-1_per_GPa": 3.4, "kinetic_energy_and_motion": "Tl 94%"}, {"frequency_cm-1": 61, "symmetry": "Bg", "allowed_in": "Raman", "gruneisen_parameter": 1.8, "slope_cm-1_per_GPa": 4.5, "kinetic_energy_and_motion": "Tl 63%, Cu 17%"}, {"frequency_cm-1": 65, "symmetry": "Au", "allowed_in": "infrared", "gruneisen_parameter": 0.2, "slope_cm-1_per_GPa": 0.4, "kinetic_energy_and_motion": "Tl 94%"}, {"frequency_cm-1": 65, "symmetry": "Ag", "allowed_in": "Raman", "gruneisen_parameter": 2.6, "slope_cm-1_per_GPa": 7.0, "kinetic_energy_and_motion": "Tl 77%"}, {"frequency_cm-1": 66, "symmetry": "Bu", "allowed_in": "infrared", "gruneisen_parameter": 1.5, "slope_cm-1_per_GPa": 4.2, "kinetic_energy_and_motion": "Tl 42%, Cu 28%, O 21%"}, {"frequency_cm-1": 81, "symmetry": "Bu", "allowed_in": "infrared", "gruneisen_parameter": 0.3, "slope_cm-1_per_GPa": 1.2, "kinetic_energy_and_motion": "Tl 43%, O 25%, Cu 23%"}, {"frequency_cm-1": 93, "symmetry": "Bg", "allowed_in": "Raman", "gruneisen_parameter": 0.2, "slope_cm-1_per_GPa": 0.7, "kinetic_energy_and_motion": "Tl 35%, Cu 28%, O 26%"}, {"frequency_cm-1": 119, "symmetry": "Ag", "allowed_in": "Raman", "gruneisen_parameter": 0.2, "slope_cm-1_per_GPa": 1.1, "kinetic_energy_and_motion": "O 67%, P 23%; shifts PO₄ groups"}, {"frequency_cm-1": 120, "symmetry": "Au", "allowed_in": "infrared", "gruneisen_parameter": -0.1, "slope_cm-1_per_GPa": -0.2, "kinetic_energy_and_motion": "O 61%, P 19%, Cu 16%; shifts PO₄ groups"}, {"frequency_cm-1": 121, "symmetry": "Au", "allowed_in": "infrared", "gruneisen_parameter": 0.5, "slope_cm-1_per_GPa": 2.3, "kinetic_energy_and_motion": "Cu 60%, O 33%"}, {"frequency_cm-1": 122, "symmetry": "Ag", "allowed_in": "Raman", "gruneisen_parameter": 0.5, "slope_cm-1_per_GPa": 2.4, "kinetic_energy_and_motion": "Cu 69%, O 27%"}, {"frequency_cm-1": 126, "symmetry": "Bg", "allowed_in": "Raman", "gruneisen_parameter": 1.6, "slope_cm-1_per_GPa": 8.6, "kinetic_energy_and_motion": "O 81%, P 15%; shifts PO₄ groups"}, {"frequency_cm-1": 128, "symmetry": "Bu", "allowed_in": "infrared", "gruneisen_parameter": 1.1, "slope_cm-1_per_GPa": 5.7, "kinetic_energy_and_motion": "O 82%, P 15%; shifts PO₄ groups"}, {"frequency_cm-1": 138, "symmetry": "Ag", "allowed_in": "Raman", "gruneisen_parameter": 0.6, "slope_cm-1_per_GPa": 3.7, "kinetic_energy_and_motion": "O 50%, Cu 49%"}, {"frequency_cm-1": 138, "symmetry": "Au", "allowed_in": "infrared", "gruneisen_parameter": 0.6, "slope_cm-1_per_GPa": 3.5, "kinetic_energy_and_motion": "O 51%, Cu 46%"}, {"frequency_cm-1": 173, "symmetry": "Bu", "allowed_in": "infrared", "gruneisen_parameter": -0.26, "slope_cm-1_per_GPa": -1.9, "kinetic_energy_and_motion": "Cu 63%, O 24%"}, {"frequency_cm-1": 174, "symmetry": "Bg", "allowed_in": "Raman", "gruneisen_parameter": -0.07, "slope_cm-1_per_GPa": -0.5, "kinetic_energy_and_motion": "Cu 65%, O 23%"}, {"frequency_cm-1": 186, "symmetry": "Bu", "allowed_in": "infrared", "gruneisen_parameter": 0.52, "slope_cm-1_per_GPa": 4.1, "kinetic_energy_and_motion": "O 92%; turns PO₄ groups"}, {"frequency_cm-1": 190, "symmetry": "Bg", "allowed_in": "Raman", "gruneisen_parameter": 0.8, "slope_cm-1_per_GPa": 6.3, "kinetic_energy_and_motion": "O 93%; turns PO₄ groups"}, {"frequency_cm-1": 196, "symmetry": "Au", "allowed_in": "infrared", "gruneisen_parameter": 0.28, "slope_cm-1_per_GPa": 2.3, "kinetic_energy_and_motion": "O 67%, Cu 30%; turns PO₄ groups"}, {"frequency_cm-1": 196, "symmetry": "Ag", "allowed_in": "Raman", "gruneisen_parameter": 0.32, "slope_cm-1_per_GPa": 2.7, "kinetic_energy_and_motion": "O 67%, Cu 30%; turns PO₄ groups"}, {"frequency_cm-1": 221, "symmetry": "Ag", "allowed_in": "Raman", "gruneisen_parameter": 0.62, "slope_cm-1_per_GPa": 5.8, "kinetic_energy_and_motion": "O 95%; turns PO₄ groups"}, {"frequency_cm-1": 228, "symmetry": "Au", "allowed_in": "infrared", "gruneisen_parameter": 0.25, "slope_cm-1_per_GPa": 2.4, "kinetic_energy_and_motion": "O 92%; turns PO₄ groups"}, {"frequency_cm-1": 239, "symmetry": "Bg", "allowed_in": "Raman", "gruneisen_parameter": 0.12, "slope_cm-1_per_GPa": 1.2, "kinetic_energy_and_motion": "O 81%, Cu 18%; turns PO₄ groups"}, {"frequency_cm-1": 240, "symmetry": "Bu", "allowed_in": "infrared", "gruneisen_parameter": 0.07, "slope_cm-1_per_GPa": 0.7, "kinetic_energy_and_motion": "O 79%, Cu 21%; turns PO₄ groups"}, {"frequency_cm-1": 277, "symmetry": "Ag", "allowed_in": "Raman", "gruneisen_parameter": 0.26, "slope_cm-1_per_GPa": 3.0, "kinetic_energy_and_motion": "Cu 49%, O 49%"}, {"frequency_cm-1": 277, "symmetry": "Au", "allowed_in": "infrared", "gruneisen_parameter": 0.28, "slope_cm-1_per_GPa": 3.3, "kinetic_energy_and_motion": "Cu 50%, O 49%"}, {"frequency_cm-1": 285, "symmetry": "Au", "allowed_in": "infrared", "gruneisen_parameter": 0.18, "slope_cm-1_per_GPa": 2.1, "kinetic_energy_and_motion": "O 60%, P 39%; shifts PO₄ groups"}, {"frequency_cm-1": 287, "symmetry": "Ag", "allowed_in": "Raman", "gruneisen_parameter": 0.31, "slope_cm-1_per_GPa": 3.7, "kinetic_energy_and_motion": "O 60%, P 38%; shifts PO₄ groups"}, {"frequency_cm-1": 289, "symmetry": "Bg", "allowed_in": "Raman", "gruneisen_parameter": 0.35, "slope_cm-1_per_GPa": 4.2, "kinetic_energy_and_motion": "Cu 64%, O 36%"}, {"frequency_cm-1": 289, "symmetry": "Bu", "allowed_in": "infrared", "gruneisen_parameter": 0.23, "slope_cm-1_per_GPa": 2.8, "kinetic_energy_and_motion": "Cu 63%, O 36%"}, {"frequency_cm-1": 317, "symmetry": "Bu", "allowed_in": "infrared", "gruneisen_parameter": 0.29, "slope_cm-1_per_GPa": 3.8, "kinetic_energy_and_motion": "O 85%; turns PO₄ groups"}, {"frequency_cm-1": 318, "symmetry": "Bg", "allowed_in": "Raman", "gruneisen_parameter": 0.28, "slope_cm-1_per_GPa": 3.7, "kinetic_energy_and_motion": "O 86%; turns PO₄ groups"}, {"frequency_cm-1": 355, "symmetry": "Au", "allowed_in": "infrared", "gruneisen_parameter": 0.4, "slope_cm-1_per_GPa": 6.0, "kinetic_energy_and_motion": "O 52%, Cu 35%"}, {"frequency_cm-1": 355, "symmetry": "Ag", "allowed_in": "Raman", "gruneisen_parameter": 0.39, "slope_cm-1_per_GPa": 5.8, "kinetic_energy_and_motion": "O 52%, Cu 35%"}, {"frequency_cm-1": 357, "symmetry": "Bu", "allowed_in": "infrared", "gruneisen_parameter": 0.21, "slope_cm-1_per_GPa": 3.2, "kinetic_energy_and_motion": "Cu 48%, O 36%, P 16%"}, {"frequency_cm-1": 368, "symmetry": "Bg", "allowed_in": "Raman", "gruneisen_parameter": 0.23, "slope_cm-1_per_GPa": 3.6, "kinetic_energy_and_motion": "Cu 43%, O 38%, P 19%"}, {"frequency_cm-1": 383, "symmetry": "Ag", "allowed_in": "Raman", "gruneisen_parameter": -0.1, "slope_cm-1_per_GPa": -1.6, "kinetic_energy_and_motion": "O 95%; bends PO₄ groups"}, {"frequency_cm-1": 383, "symmetry": "Au", "allowed_in": "infrared", "gruneisen_parameter": -0.05, "slope_cm-1_per_GPa": -0.8, "kinetic_energy_and_motion": "O 95%; bends PO₄ groups"}, {"frequency_cm-1": 403, "symmetry": "Bu", "allowed_in": "infrared", "gruneisen_parameter": -0.04, "slope_cm-1_per_GPa": -0.6, "kinetic_energy_and_motion": "O 85%; bends PO₄ groups"}, {"frequency_cm-1": 403, "symmetry": "Bg", "allowed_in": "Raman", "gruneisen_parameter": -0.06, "slope_cm-1_per_GPa": -1.0, "kinetic_energy_and_motion": "O 83%; bends PO₄ groups"}, {"frequency_cm-1": 482, "symmetry": "Bg", "allowed_in": "Raman", "gruneisen_parameter": 0.31, "slope_cm-1_per_GPa": 6.3, "kinetic_energy_and_motion": "O 96%; bends PO₄ groups"}, {"frequency_cm-1": 482, "symmetry": "Bu", "allowed_in": "infrared", "gruneisen_parameter": 0.29, "slope_cm-1_per_GPa": 5.8, "kinetic_energy_and_motion": "O 96%; bends PO₄ groups"}, {"frequency_cm-1": 531, "symmetry": "Ag", "allowed_in": "Raman", "gruneisen_parameter": -0.01, "slope_cm-1_per_GPa": -0.1, "kinetic_energy_and_motion": "O 68%, P 32%; bends PO₄ groups"}, {"frequency_cm-1": 532, "symmetry": "Au", "allowed_in": "infrared", "gruneisen_parameter": -0.02, "slope_cm-1_per_GPa": -0.5, "kinetic_energy_and_motion": "O 68%, P 32%; bends PO₄ groups"}, {"frequency_cm-1": 538, "symmetry": "Bu", "allowed_in": "infrared", "gruneisen_parameter": -0.02, "slope_cm-1_per_GPa": -0.4, "kinetic_energy_and_motion": "O 68%, P 26%; bends PO₄ groups"}, {"frequency_cm-1": 539, "symmetry": "Bg", "allowed_in": "Raman", "gruneisen_parameter": 0.0, "slope_cm-1_per_GPa": 0.0, "kinetic_energy_and_motion": "O 66%, P 28%; bends PO₄ groups"}, {"frequency_cm-1": 552, "symmetry": "Ag", "allowed_in": "Raman", "gruneisen_parameter": 0.24, "slope_cm-1_per_GPa": 5.6, "kinetic_energy_and_motion": "O 82%; bends PO₄ groups"}, {"frequency_cm-1": 553, "symmetry": "Au", "allowed_in": "infrared", "gruneisen_parameter": 0.23, "slope_cm-1_per_GPa": 5.4, "kinetic_energy_and_motion": "O 82%; bends PO₄ groups"}, {"frequency_cm-1": 582, "symmetry": "Bu", "allowed_in": "infrared", "gruneisen_parameter": 0.04, "slope_cm-1_per_GPa": 0.8, "kinetic_energy_and_motion": "O 76%, P 18%; bends PO₄ groups"}, {"frequency_cm-1": 584, "symmetry": "Au", "allowed_in": "infrared", "gruneisen_parameter": 0.08, "slope_cm-1_per_GPa": 2.0, "kinetic_energy_and_motion": "O 91%; bends PO₄ groups"}, {"frequency_cm-1": 584, "symmetry": "Ag", "allowed_in": "Raman", "gruneisen_parameter": 0.09, "slope_cm-1_per_GPa": 2.2, "kinetic_energy_and_motion": "O 90%; bends PO₄ groups"}, {"frequency_cm-1": 602, "symmetry": "Bg", "allowed_in": "Raman", "gruneisen_parameter": 0.12, "slope_cm-1_per_GPa": 3.0, "kinetic_energy_and_motion": "O 83%; bends PO₄ groups"}, {"frequency_cm-1": 624, "symmetry": "Bg", "allowed_in": "Raman", "gruneisen_parameter": 0.17, "slope_cm-1_per_GPa": 4.4, "kinetic_energy_and_motion": "O 78%, P 22%; bends PO₄ groups"}, {"frequency_cm-1": 624, "symmetry": "Bu", "allowed_in": "infrared", "gruneisen_parameter": 0.17, "slope_cm-1_per_GPa": 4.4, "kinetic_energy_and_motion": "O 78%, P 22%; bends PO₄ groups"}, {"frequency_cm-1": 644, "symmetry": "Ag", "allowed_in": "Raman", "gruneisen_parameter": 0.2, "slope_cm-1_per_GPa": 5.3, "kinetic_energy_and_motion": "O 76%, P 18%; bends PO₄ groups"}, {"frequency_cm-1": 644, "symmetry": "Au", "allowed_in": "infrared", "gruneisen_parameter": 0.2, "slope_cm-1_per_GPa": 5.4, "kinetic_energy_and_motion": "O 76%, P 18%; bends PO₄ groups"}, {"frequency_cm-1": 856, "symmetry": "Bu", "allowed_in": "infrared", "gruneisen_parameter": 0.12, "slope_cm-1_per_GPa": 4.3, "kinetic_energy_and_motion": "O 69%, P 30%; stretches P–O antisymmetrically"}, {"frequency_cm-1": 863, "symmetry": "Au", "allowed_in": "infrared", "gruneisen_parameter": 0.12, "slope_cm-1_per_GPa": 4.5, "kinetic_energy_and_motion": "O 69%, P 31%; stretches P–O antisymmetrically"}, {"frequency_cm-1": 863, "symmetry": "Ag", "allowed_in": "Raman", "gruneisen_parameter": 0.12, "slope_cm-1_per_GPa": 4.5, "kinetic_energy_and_motion": "O 69%, P 31%; stretches P–O antisymmetrically"}, {"frequency_cm-1": 867, "symmetry": "Bg", "allowed_in": "Raman", "gruneisen_parameter": 0.14, "slope_cm-1_per_GPa": 5.1, "kinetic_energy_and_motion": "O 68%, P 31%; stretches P–O antisymmetrically"}, {"frequency_cm-1": 948, "symmetry": "Au", "allowed_in": "infrared", "gruneisen_parameter": 0.08, "slope_cm-1_per_GPa": 3.3, "kinetic_energy_and_motion": "O 89%; stretches P–O"}, {"frequency_cm-1": 948, "symmetry": "Ag", "allowed_in": "Raman", "gruneisen_parameter": 0.08, "slope_cm-1_per_GPa": 3.3, "kinetic_energy_and_motion": "O 89%; stretches P–O"}, {"frequency_cm-1": 949, "symmetry": "Bu", "allowed_in": "infrared", "gruneisen_parameter": 0.09, "slope_cm-1_per_GPa": 3.5, "kinetic_energy_and_motion": "O 90%; stretches P–O"}, {"frequency_cm-1": 950, "symmetry": "Bg", "allowed_in": "Raman", "gruneisen_parameter": 0.09, "slope_cm-1_per_GPa": 3.6, "kinetic_energy_and_motion": "O 91%; stretches P–O"}, {"frequency_cm-1": 994, "symmetry": "Au", "allowed_in": "infrared", "gruneisen_parameter": 0.12, "slope_cm-1_per_GPa": 5.1, "kinetic_energy_and_motion": "O 63%, P 37%; stretches P–O antisymmetrically"}, {"frequency_cm-1": 994, "symmetry": "Ag", "allowed_in": "Raman", "gruneisen_parameter": 0.12, "slope_cm-1_per_GPa": 5.1, "kinetic_energy_and_motion": "O 63%, P 37%; stretches P–O antisymmetrically"}, {"frequency_cm-1": 1009, "symmetry": "Bu", "allowed_in": "infrared", "gruneisen_parameter": 0.09, "slope_cm-1_per_GPa": 3.9, "kinetic_energy_and_motion": "O 63%, P 37%; stretches P–O antisymmetrically"}, {"frequency_cm-1": 1009, "symmetry": "Bg", "allowed_in": "Raman", "gruneisen_parameter": 0.09, "slope_cm-1_per_GPa": 3.9, "kinetic_energy_and_motion": "O 62%, P 37%; stretches P–O antisymmetrically"}, {"frequency_cm-1": 1089, "symmetry": "Bu", "allowed_in": "infrared", "gruneisen_parameter": 0.14, "slope_cm-1_per_GPa": 6.2, "kinetic_energy_and_motion": "O 58%, P 42%; stretches P–O antisymmetrically"}, {"frequency_cm-1": 1128, "symmetry": "Bg", "allowed_in": "Raman", "gruneisen_parameter": 0.16, "slope_cm-1_per_GPa": 7.5, "kinetic_energy_and_motion": "O 57%, P 42%; stretches P–O antisymmetrically"}, {"frequency_cm-1": 1129, "symmetry": "Ag", "allowed_in": "Raman", "gruneisen_parameter": 0.16, "slope_cm-1_per_GPa": 7.4, "kinetic_energy_and_motion": "O 57%, P 43%; stretches P–O antisymmetrically"}, {"frequency_cm-1": 1139, "symmetry": "Au", "allowed_in": "infrared", "gruneisen_parameter": 0.12, "slope_cm-1_per_GPa": 5.9, "kinetic_energy_and_motion": "O 57%, P 43%; stretches P–O antisymmetrically"}], "bulk_modulus_GPa": 24, "percent_change_of_axes_for_1_percent_of_volume": {"a": 0.57, "b": -0.14, "c": 0.58}}, "ground_state": {"method": "r²SCAN", "program": "dft", "energy_above_hull_meV_per_atom": 0, "magnetic_order": "antiferromagnetic"}, "notes_on_the_results": {"notes": ["In its harmonic spectrum, by frozen waves, a mode at Γ or on the zone's boundary is too soft, beside the calculation's noise, to be sure of its frequency or that it's real.", "The remaining notes are on the crystal's structure and ground state.", "Without a U, the gap in r²SCAN of a compound with moments on an open d shell can be several times too narrow."]}, "run_times": {"this_property": ["r²SCAN relaxation in a fixed cell, 9 runs (28 atoms, 96 k-points, spin-polarised): from 50 s (1 step) to 2.5 min (6 steps) on 16 vCPUs (AMD EPYC), summing to 16 min.", "r²SCAN finite-difference Γ-point phonons with their ground state, 3 runs (28 atoms, 36 k-points, spin-polarised): 14 to 69 min each on 16 vCPUs, summing to 1.9 h.", "Together these used 34 vCPU-hours."]}}